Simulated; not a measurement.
{"formula": "K4IrO5", "space_group": "I4", "property": "relaxed structure and formation energy", "method": {"name": "r²SCAN", "program": "dft", "known_error": "On oxides and halides in our tests, it missed measured formation enthalpies by 0.07 eV per atom and volumes by 1% on average. Its competing phases and elements may have used any of our builds. Put on one zero, their energies agreed within 0.13 meV per atom in nine of ten, but about one magnetic run in fifty ended in another state."}, "notes": ["A learned potential took the relaxation's first steps, and DFT finished it. No distortion of lower symmetry was looked for, except any that an order of spins or orbitals brings, so the crystal may be unstable against one.", "The values with spin–orbit coupling rest on a further run, with no atom moved and the spins started along c. All the others leave it out.", "The hull is built from a list of measured and predicted phases of these elements, in the same method. Most of those were relaxed by a learned potential and then loosely by DFT, which in a few left the potential's cell as it was.", "In our tests the cohesive energies of 22 transition metals missed by 0.4 eV per atom on average, and a compound carries its elements' errors in proportion.", "A label such as O1 counts that element's sites, in the structure's order.", "The formation energy is relative to bcc K, fcc Ir and O₂ molecules.", "Our list of phases has no other structure of this formula, so none was compared.", "Its gap is called direct or indirect in the zone of the magnetic cell, which is twice as large as the crystal's primitive cell and folds its bands.", "With spin–orbit coupling a gap in r²SCAN is usually too narrow, so it needn't be nearer the real one than the gap without.", "The magnetic orders were compared without spin–orbit coupling, which is strong on Ir, and can change which is lowest.", "r²SCAN can choose the wrong magnetic order, or give one to a crystal that really has none."], "caution": "Some of these results are doubtful; see the notes after them.", "values": {"formation_energy_eV_per_atom": -1.344, "energy_above_hull_meV_per_atom": 22, "cohesive_energy_eV_per_atom": 3.82, "band_gap_eV": 1.15, "gap_is_direct": false, "least_direct_gap_eV": 1.18, "density_g_per_cm3": 4.09, "volume_Å3_per_atom": 17.39, "magnetic_order": "antiferromagnetic", "kind_of_order_is_decided_in_this_method": true, "net_moment_μB_per_formula_unit": 0.0, "formation_energy_with_spin_orbit_eV_per_atom": -1.352, "band_gap_with_spin_orbit_eV": 0.84, "dimensions_of_bonding": 3, "is_polar": true, "nearest_neighbours_Å": {"Ir–O": 1.85, "K–O": 2.6}, "neighbours": {"K": "6 O (5 at 2.60 to 2.80 and 1 at 3.17 Å)", "Ir": "5 O (1 at 1.85 and 4 at 1.92 Å) [IrO₅ square pyramid]", "O1": "1 Ir at 1.85 Å and 4 K at 2.60 Å", "O2": "1 Ir at 1.92 Å and 5 K (4 at 2.63 to 2.80 and 1 at 3.17 Å)"}, "shortest_distances_of_other_pairs_Å": {"K–Ir": 3.52, "K–K": 3.58}, "lowest_mixture_of_other_formulas": [{"formula": "K5IrO6", "space_group": "C2/m", "share_of_atoms": 0.6, "formation_energy_eV_per_atom": -1.35, "structure_is_from": "Alexandria"}, {"formula": "K3IrO4", "space_group": "I4/mmm", "share_of_atoms": 0.4, "formation_energy_eV_per_atom": -1.39, "structure_is_from": "Alexandria"}], "energy_above_that_mixture_meV_per_atom": 22}, "structure": {"cell": {"a": 8.039, "c": 5.383}, "sites": [["K", "8c", 0.098, 0.2991, 0], ["Ir", "2a", 0, 0, 0.456], ["O", "2a", 0, 0, 0.1128], ["O", "8c", 0.0735, 0.225, 0.506]], "relaxed_in": "r²SCAN", "before_relaxation": {"source": "a calculated one from the Alexandria database", "space_group": "I4", "cell": {"a": 8.216, "c": 5.485}, "sites": [["K", "8c", 0.1058, 0.2953, 0], ["Ir", "2a", 0, 0, 0.4558], ["O", "2a", 0, 0, 0.1132], ["O", "8c", 0.0697, 0.2241, 0.5066]]}}, "notes_on_the_results": {"notes": ["The relaxed crystal is itself among the listed phases, one from Alexandria.", "Without a U, the gap in r²SCAN of a compound with moments on an open d shell can be several times too narrow."]}, "run_times": {"relaxation_and_ground_state": ["The learned potential PET-MAD, first guess at the structure, which DFT may not use (10 atoms): 9 s on 4 vCPUs (AMD EPYC).", "r²SCAN single point, 7 runs: from 7 s (10 atoms, 48 k-points, light settings) to 16 s (10 atoms, 256 k-points, spin-polarised) on 4 vCPUs, summing to 86 s.", "r²SCAN single point, 2 runs (20 atoms, spin-polarised): 16 s (128 k-points) and 25 s (48 k-points, light settings) on 16 vCPUs (Intel Xeon).", "r²SCAN relaxation (10 atoms, 48 k-points, spin-polarised, 6 steps): 21 s on 4 vCPUs (Intel Xeon 6975P-C).", "r²SCAN single point with band energies (20 atoms, 128 k-points, bands at 43 k-points, spin-polarised): 16 s on 16 vCPUs (AMD EPYC).", "r²SCAN single point with band energies, 2 runs (20 atoms, spin-polarised): 17 s (16 k-points, bands at 13 k-points) and 79 s (128 k-points, bands at 29 k-points) on 4 vCPUs (Intel Xeon 6975P-C).", "r²SCAN+SOC single point with band energies (20 atoms, 16 k-points, bands at 13 k-points): 2.0 min on 4 vCPUs (Intel Xeon Platinum 8375C).", "r²SCAN+SOC single point with band energies (20 atoms, 16 k-points, with a search for the band edges over many further k-points): 28 s on 16 vCPUs (Intel Xeon Platinum 8488C).", "Together these used 45 vCPU-minutes."]}}